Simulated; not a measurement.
{"formula": "TlMgAsO4·6H2O", "space_group": "Pmn2_1", "property": "band gap", "method": {"name": "HSE06, without phonons or spin–orbit coupling, but for the values that name the coupling", "program": "dft", "known_error": "In our tests on 56 compounds of Tl, Pb or Bi, HSE06 without spin–orbit coupling missed the measured gap by 0.5 eV on average, and was usually too wide."}, "notes": ["HSE06's band edges were sought on its k-mesh, at points where the ground state's bands lie at or near their edges, and where its own levels pointed to a narrower gap. So a place that symmetry doesn't fix is usually taken from those bands, and is only rough.", "The change that spin–orbit coupling makes to the gap is from HSE06 made self-consistent with it.", "In our tests on 16 gaps under 4 eV, HSE06 with the coupling was 0.2 eV narrower than measured on average, and it can be 1 eV narrower in an ionic crystal.", "Coordinates of k are in the reciprocal axes of the conventional cell."], "values": {"band_gap_eV": 6.04, "gap_type": "indirect, but nearly direct", "valence_top_at": "near k = (0.25, 0.5, 0)", "conduction_bottom_at": "Γ", "least_direct_gap_eV": 6.06, "least_direct_gap_at": "zone-boundary point k = (0, 0.5, 0)", "band_gap_with_spin_orbit_eV": 5.71, "gap_type_with_spin_orbit": "indirect", "least_direct_gap_with_spin_orbit_eV": 5.79}, "structure": {"cell": {"a": 6.921, "b": 6.157, "c": 11.236}, "sites": [["Tl", "2a", 0, 0.1324, -0.0014], ["Mg", "2a", 0, 0.1169, 0.6564], ["H", "2a", 0, 0.6674, 0.6252], ["H", "2a", 0, 0.7771, 0.4967], ["H", "4b", 0.1148, 0.4952, 0.7736], ["H", "4b", 0.1774, 0.6901, 0.0835], ["H", "4b", 0.1799, 0.8934, 0.3052], ["H", "4b", 0.204, 0.2812, 0.465], ["H", "4b", 0.2417, 0.8669, 0.7891], ["As", "2a", 0, 0.5115, 0.2854], ["O", "2a", 0, 0.4312, 0.7324], ["O", "2a", 0, 0.5431, 0.1366], ["O", "2a", 0, 0.7589, 0.3524], ["O", "2a", 0, 0.8068, 0.5839], ["O", "4b", 0.2013, 0.3791, 0.33], ["O", "4b", 0.2042, 0.0216, 0.7792], ["O", "4b", 0.2234, 0.2149, 0.5449]], "relaxed_in": "r²SCAN+rVV10", "starting_structure": "a calculated one from the Materials Project"}, "ground_state": {"method": "r²SCAN+rVV10", "program": "dft", "energy_above_hull_meV_per_atom": 0, "band_gap_eV": 4.99, "band_gap_with_spin_orbit_eV": 4.7, "magnetic_order": "none"}, "run_times": {"this_property": ["HSE06 single point with band energies, 2 runs (50 atoms): 40 s (8 k-points, bands at 2 k-points) and 74 s (18 k-points, bands at 7 k-points) on 16 vCPUs (AMD EPYC).", "HSE06+SOC single point with band energies (50 atoms, 8 k-points, bands at 2 k-points): 2.8 min on 32 vCPUs (AMD EPYC).", "Together these used 2.0 vCPU-hours."]}}